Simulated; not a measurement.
{"material": "amorphous Si₀.₉La₀.₁O₁.₆₇N₀.₁₉ on GaN", "family": "amorphous insulators on GaN and silicon carbide", "design": {"channel": "GaN", "host": "Si", "guest": "La", "share": 0.1, "nitrogen": 0.1}, "what": "one periodic stack of amorphous Si₀.₉La₀.₁O₁.₆₇N₀.₁₉ and GaN(0001), with two interfaces", "formula": "Ga120La4H18N128O79Si38", "method": "Quenched from the melt with the learned potential PET-MAD, and partly relaxed in r²SCAN with the channel's inner planes held. The barriers use this stack's line-up, HSE06 edges for the channel, and dielectric-dependent PBE0 edges for the vibrating glass. The channel is two mirrored halves, whose backs are capped with hydrogen and face each other across a gap.", "check_against_measurements": {"summary": "Barriers for holes were compared with 18 photoemission values from three groups, mostly of simple oxides on GaN. A change of insulator within one group's values was 0.63 eV off, against 1.03 eV for predicting no change, but among the metal oxides alone it was hardly better than predicting no change. Barriers for electrons failed the same check (1.6 eV off, no better than no change), and oxynitrides, the interface's own dipole and the other properties are unchecked.", "properties": {"barrier for holes": {"bar": "missed, with an error in a change of 0.63 eV, where 0.5 was allowed and predicting no change gives 1.03", "least_change_taken_as_resolved": "0.65 eV"}}, "failed": {"barrier for electrons": "an error in a change of 1.63 eV, against a bar of 0.50 and 1.60 for predicting no change"}}, "known_limit": "Against 12 measured cases on GaN and SiC, ten of this method's conduction edges were within about 0.8 eV, as often high as low. MgO's was about 3 eV too low, and that of an oxide of Al and Ti 1.5 eV too high. So a change in the barrier for electrons between insulators was no better than predicting none.", "caveats": ["By our own rule, a cell is partly crystallised if its cations' strongest Bragg peak is over half a perfect crystal's. Glassy ones have 0.15 to 0.4 of it, and some lie between.", "The hybrid's gaps of these glasses can miss those of real films by about 2 eV either way. Silica's is 9.9 eV against a measured 8.9 (Afanas'ev and Stesmans, 2000), and MgO's barriers on GaN are 2.3 eV for holes and 0.1 for electrons, against a measured 1.2 and 2.8 (Supardan and colleagues, 2019)."], "against_photoemission": "This very pair wasn't compared. In the check's SiO₂ on GaN, the barrier for holes is within 0.1 eV of the median of 2 series of measurements (whose values span 1.2 eV). Nitrogen moves the valence edge, and this design may miss by another amount.", "quench_ps": 13.8, "partly_crystallised": false, "strongest_bragg_peak_of_the_cations": 0.168, "barriers_ev": {"electrons": 3.406, "holes": 0.955}, "r2scan_gap_at_one_k_point_ev": 2.014, "largest_force_left_ev_angstrom": 0.099, "structure_from_learned_potential": {"lattice_angstrom": [[9.567, 5.524, 0.0], [-9.567, 5.524, 0.0], [0.0, 0.0, 46.868]], "sites_fractional": [["Ga", 0.0003, 0.4917, 0.5975], ["Ga", 0.1662, 0.8299, 0.5941], ["Ga", 0.9982, 0.9991, 0.5919], ["Ga", 0.1634, 0.3288, 0.5992], ["Ga", 0.333, 0.6583, 0.6027], ["Ga", 0.3328, 0.1633, 0.5967], ["Ga", 0.4961, 0.4935, 0.5993], ["Ga", 0.671, 0.8238, 0.6006], ["Ga", 0.4965, 0.992, 0.5986], ["Ga", 0.663, 0.3295, 0.5997], ["Ga", 0.833, 0.6581, 0.5978], ["Ga", 0.8417, 0.1644, 0.5977], ["N", 0.1686, 0.6628, 0.586], ["N", 0.3329, 0.9955, 0.5825], ["N", 0.165, 0.1634, 0.5842], ["N", 0.3322, 0.4975, 0.5844], ["N", 0.5031, 0.8254, 0.5876], ["N", 0.4982, 0.3297, 0.5845], ["N", 0.6675, 0.6585, 0.5854], ["N", 0.8286, 0.9923, 0.5841], ["N", 0.6678, 0.1617, 0.587], ["N", 0.8332, 0.4943, 0.585], ["N", 0.9965, 0.8293, 0.5843], ["N", 0.003, 0.3314, 0.5823], ["Ga", 0.168, 0.6646, 0.5435], ["Ga", 0.3342, 0.0002, 0.542], ["Ga", 0.168, 0.1687, 0.5424], ["Ga", 0.3333, 0.5003, 0.5438], ["Ga", 0.4998, 0.8309, 0.5446], ["Ga", 0.5003, 0.334, 0.5432], ["Ga", 0.666, 0.6653, 0.5437], ["Ga", 0.8308, 0.999, 0.5424], ["Ga", 0.6667, 0.1663, 0.5441], ["Ga", 0.8331, 0.4986, 0.5433], ["Ga", 0.999, 0.8318, 0.5419], ["Ga", 0.0012, 0.3334, 0.5422], ["N", 0.0, 0.5, 0.5296], ["N", 0.1667, 0.8333, 0.5296], ["N", 0.0, 0.0, 0.5296], ["N", 0.1667, 0.3333, 0.5296], ["N", 0.3333, 0.6667, 0.5296], ["N", 0.3333, 0.1667, 0.5296], ["N", 0.5, 0.5, 0.5296], ["N", 0.6667, 0.8333, 0.5296], ["N", 0.5, 0.0, 0.5296], ["N", 0.6667, 0.3333, 0.5296], ["N", 0.8333, 0.6667, 0.5296], ["N", 0.8333, 0.1667, 0.5296], ["Ga", 0.0, 0.5, 0.4878], ["Ga", 0.1667, 0.8333, 0.4878], ["Ga", 0.0, 0.0, 0.4878], ["Ga", 0.1667, 0.3333, 0.4878], ["Ga", 0.3333, 0.6667, 0.4878], ["Ga", 0.3333, 0.1667, 0.4878], ["Ga", 0.5, 0.5, 0.4878], ["Ga", 0.6667, 0.8333, 0.4878], ["Ga", 0.5, 0.0, 0.4878], ["Ga", 0.6667, 0.3333, 0.4878], ["Ga", 0.8333, 0.6667, 0.4878], ["Ga", 0.8333, 0.1667, 0.4878], ["N", 0.1667, 0.6667, 0.4742], ["N", 0.3333, 1.0, 0.4742], ["N", 0.1667, 0.1667, 0.4742], ["N", 0.3333, 0.5, 0.4742], ["N", 0.5, 0.8333, 0.4742], ["N", 0.5, 0.3333, 0.4742], ["N", 0.6667, 0.6667, 0.4742], ["N", 0.8333, 1.0, 0.4742], ["N", 0.6667, 0.1667, 0.4742], ["N", 0.8333, 0.5, 0.4742], ["N", 0.0, 0.8333, 0.4742], ["N", 1.0, 0.3333, 0.4742], ["Ga", 0.1667, 0.6667, 0.4324], ["Ga", 0.3333, 1.0, 0.4324], ["Ga", 0.1667, 0.1667, 0.4324], ["Ga", 0.3333, 0.5, 0.4324], ["Ga", 0.5, 0.8333, 0.4324], ["Ga", 0.5, 0.3333, 0.4324], ["Ga", 0.6667, 0.6667, 0.4324], ["Ga", 0.8333, 1.0, 0.4324], ["Ga", 0.6667, 0.1667, 0.4324], ["Ga", 0.8333, 0.5, 0.4324], ["Ga", 0.0, 0.8333, 0.4324], ["Ga", 1.0, 0.3333, 0.4324], ["N", 0.0, 0.5, 0.4188], ["N", 0.1667, 0.8333, 0.4188], ["N", 0.0, 0.0, 0.4188], ["N", 0.1667, 0.3333, 0.4188], ["N", 0.3333, 0.6667, 0.4188], ["N", 0.3333, 0.1667, 0.4188], ["N", 0.5, 0.5, 0.4188], ["N", 0.6667, 0.8333, 0.4188], ["N", 0.5, 0.0, 0.4188], ["N", 0.6667, 0.3333, 0.4188], ["N", 0.8333, 0.6667, 0.4188], ["N", 0.8333, 0.1667, 0.4188], ["Ga", 0.0, 0.5, 0.377], ["Ga", 0.1667, 0.8333, 0.377], ["Ga", 0.0, 0.0, 0.377], ["Ga", 0.1667, 0.3333, 0.377], ["Ga", 0.3333, 0.6667, 0.377], ["Ga", 0.3333, 0.1667, 0.377], ["Ga", 0.5, 0.5, 0.377], ["Ga", 0.6667, 0.8333, 0.377], ["Ga", 0.5, 0.0, 0.377], ["Ga", 0.6667, 0.3333, 0.377], ["Ga", 0.8333, 0.6667, 0.377], ["Ga", 0.8333, 0.1667, 0.377], ["N", 0.1667, 0.6667, 0.3633], ["N", 0.3333, 1.0, 0.3633], ["N", 0.1667, 0.1667, 0.3633], ["N", 0.3333, 0.5, 0.3633], ["N", 0.5, 0.8333, 0.3633], ["N", 0.5, 0.3333, 0.3633], ["N", 0.6667, 0.6667, 0.3633], ["N", 0.8333, 1.0, 0.3633], ["N", 0.6667, 0.1667, 0.3633], ["N", 0.8333, 0.5, 0.3633], ["N", 0.0, 0.8333, 0.3633], ["N", 1.0, 0.3333, 0.3633], ["H", 0.3333, 1.0, 0.3416], ["H", 0.1667, 0.1667, 0.3416], ["H", 0.3333, 0.5, 0.3416], ["H", 0.5, 0.8333, 0.3416], ["H", 0.6667, 0.6667, 0.3416], ["H", 0.6667, 0.1667, 0.3416], ["H", 0.8333, 0.5, 0.3416], ["H", 0.0, 0.8333, 0.3416], ["H", 1.0, 0.3333, 0.3416], ["Ga", 0.0076, 0.5058, 0.9986], ["Ga", 0.1679, 0.8353, 0.0019], ["Ga", 0.9986, 0.0013, 0.0021], ["Ga", 0.1739, 0.3377, 0.9995], ["Ga", 0.3369, 0.675, 0.9994], ["Ga", 0.3313, 0.1695, 0.0012], ["Ga", 0.5022, 0.5061, 0.9995], ["Ga", 0.6693, 0.8424, 0.0031], ["Ga", 0.5038, 0.0111, 0.0011], ["Ga", 0.6685, 0.339, 0.0018], ["Ga", 0.8379, 0.6727, 0.9995], ["Ga", 0.8385, 0.1711, 0.9987], ["N", 0.1693, 0.669, 0.0146], ["N", 0.3334, 0.0027, 0.0144], ["N", 0.1659, 0.1684, 0.0144], ["N", 0.3384, 0.5088, 0.0132], ["N", 0.5034, 0.8423, 0.0137], ["N", 0.501, 0.3384, 0.0142], ["N", 0.6711, 0.6752, 0.0133], ["N", 0.8329, 0.0061, 0.0148], ["N", 0.6757, 0.1762, 0.0141], ["N", 0.8382, 0.5039, 0.0127], ["N", 0.0011, 0.8337, 0.0148], ["N", 0.0052, 0.3375, 0.012], ["Ga", 0.1669, 0.6665, 0.0556], ["Ga", 0.3331, 0.0001, 0.0558], ["Ga", 0.1668, 0.1671, 0.0557], ["Ga", 0.3341, 0.5014, 0.055], ["Ga", 0.4996, 0.834, 0.0557], ["Ga", 0.5, 0.334, 0.0557], ["Ga", 0.6675, 0.6674, 0.0555], ["Ga", 0.8334, 0.0013, 0.0561], ["Ga", 0.6686, 0.168, 0.0556], ["Ga", 0.8349, 0.5008, 0.0551], ["Ga", 0.0, 0.8328, 0.0559], ["Ga", 0.0008, 0.334, 0.0545], ["N", 0.0, 0.5, 0.0691], ["N", 0.1667, 0.8333, 0.0691], ["N", 0.0, 0.0, 0.0691], ["N", 0.1667, 0.3333, 0.0691], ["N", 0.3333, 0.6667, 0.0691], ["N", 0.3333, 0.1667, 0.0691], ["N", 0.5, 0.5, 0.0691], ["N", 0.6667, 0.8333, 0.0691], ["N", 0.5, 0.0, 0.0691], ["N", 0.6667, 0.3333, 0.0691], ["N", 0.8333, 0.6667, 0.0691], ["N", 0.8333, 0.1667, 0.0691], ["Ga", 0.0, 0.5, 0.1108], ["Ga", 0.1667, 0.8333, 0.1108], ["Ga", 0.0, 0.0, 0.1108], ["Ga", 0.1667, 0.3333, 0.1108], ["Ga", 0.3333, 0.6667, 0.1108], ["Ga", 0.3333, 0.1667, 0.1108], ["Ga", 0.5, 0.5, 0.1108], ["Ga", 0.6667, 0.8333, 0.1108], ["Ga", 0.5, 0.0, 0.1108], ["Ga", 0.6667, 0.3333, 0.1108], ["Ga", 0.8333, 0.6667, 0.1108], ["Ga", 0.8333, 0.1667, 0.1108], ["N", 0.1667, 0.6667, 0.1245], ["N", 0.3333, 1.0, 0.1245], ["N", 0.1667, 0.1667, 0.1245], ["N", 0.3333, 0.5, 0.1245], ["N", 0.5, 0.8333, 0.1245], ["N", 0.5, 0.3333, 0.1245], ["N", 0.6667, 0.6667, 0.1245], ["N", 0.8333, 1.0, 0.1245], ["N", 0.6667, 0.1667, 0.1245], ["N", 0.8333, 0.5, 0.1245], ["N", 0.0, 0.8333, 0.1245], ["N", 1.0, 0.3333, 0.1245], ["Ga", 0.1667, 0.6667, 0.1662], ["Ga", 0.3333, 1.0, 0.1662], ["Ga", 0.1667, 0.1667, 0.1662], ["Ga", 0.3333, 0.5, 0.1662], ["Ga", 0.5, 0.8333, 0.1662], ["Ga", 0.5, 0.3333, 0.1662], ["Ga", 0.6667, 0.6667, 0.1662], ["Ga", 0.8333, 1.0, 0.1662], ["Ga", 0.6667, 0.1667, 0.1662], ["Ga", 0.8333, 0.5, 0.1662], ["Ga", 0.0, 0.8333, 0.1662], ["Ga", 1.0, 0.3333, 0.1662], ["N", 0.0, 0.5, 0.1799], ["N", 0.1667, 0.8333, 0.1799], ["N", 0.0, 0.0, 0.1799], ["N", 0.1667, 0.3333, 0.1799], ["N", 0.3333, 0.6667, 0.1799], ["N", 0.3333, 0.1667, 0.1799], ["N", 0.5, 0.5, 0.1799], ["N", 0.6667, 0.8333, 0.1799], ["N", 0.5, 0.0, 0.1799], ["N", 0.6667, 0.3333, 0.1799], ["N", 0.8333, 0.6667, 0.1799], ["N", 0.8333, 0.1667, 0.1799], ["Ga", 0.0, 0.5, 0.2217], ["Ga", 0.1667, 0.8333, 0.2217], ["Ga", 0.0, 0.0, 0.2217], ["Ga", 0.1667, 0.3333, 0.2217], ["Ga", 0.3333, 0.6667, 0.2217], ["Ga", 0.3333, 0.1667, 0.2217], ["Ga", 0.5, 0.5, 0.2217], ["Ga", 0.6667, 0.8333, 0.2217], ["Ga", 0.5, 0.0, 0.2217], ["Ga", 0.6667, 0.3333, 0.2217], ["Ga", 0.8333, 0.6667, 0.2217], ["Ga", 0.8333, 0.1667, 0.2217], ["N", 0.1667, 0.6667, 0.2353], ["N", 0.3333, 1.0, 0.2353], ["N", 0.1667, 0.1667, 0.2353], ["N", 0.3333, 0.5, 0.2353], ["N", 0.5, 0.8333, 0.2353], ["N", 0.5, 0.3333, 0.2353], ["N", 0.6667, 0.6667, 0.2353], ["N", 0.8333, 1.0, 0.2353], ["N", 0.6667, 0.1667, 0.2353], ["N", 0.8333, 0.5, 0.2353], ["N", 0.0, 0.8333, 0.2353], ["N", 1.0, 0.3333, 0.2353], ["H", 0.3333, 1.0, 0.2571], ["H", 0.1667, 0.1667, 0.2571], ["H", 0.3333, 0.5, 0.2571], ["H", 0.5, 0.8333, 0.2571], ["H", 0.6667, 0.6667, 0.2571], ["H", 0.6667, 0.1667, 0.2571], ["H", 0.8333, 0.5, 0.2571], ["H", 0.0, 0.8333, 0.2571], ["H", 1.0, 0.3333, 0.2571], ["Si", 0.4954, 0.6938, 0.8846], ["O", 0.3824, 0.8065, 0.7089], ["La", 0.0089, 0.4339, 0.9036], ["N", 0.012, 0.7778, 0.8426], ["O", 0.7817, 0.4193, 0.6864], ["Si", 0.9913, 0.2365, 0.7077], ["O", 0.1293, 0.0453, 0.7408], ["Si", 0.5719, 0.2343, 0.8506], ["N", 0.1613, 0.6745, 0.8085], ["O", 0.625, 0.9021, 0.9545], ["O", 0.1366, 0.9999, 0.8814], ["Si", 0.275, 0.302, 0.703], ["O", 0.0481, 0.3375, 0.7361], ["O", 0.1458, 0.8088, 0.9623], ["O", 0.3697, 0.9581, 0.8036], ["Si", 0.8632, 0.7692, 0.8546], ["O", 0.5397, 0.0963, 0.869], ["O", 0.991, 0.4565, 0.6356], ["O", 0.6919, 0.6547, 0.6834], ["O", 0.2675, 0.8725, 0.8666], ["O", 0.1829, 0.4075, 0.9117], ["O", 0.2855, 0.976, 0.6797], ["Si", 0.4015, 0.1133, 0.6971], ["O", 0.3592, 0.7004, 0.8729], ["Si", 0.4714, 0.8015, 0.9379], ["O", 0.9629, 0.1, 0.8748], ["O", 0.3646, 0.2347, 0.692], ["O", 0.3123, 0.119, 0.634], ["Si", 0.6975, 0.4973, 0.8799], ["O", 0.738, 0.8279, 0.6373], ["Si", 0.4145, 0.4947, 0.7505], ["Si", 0.7428, 0.1383, 0.7403], ["Si", 0.5424, 0.066, 0.9027], ["O", 0.1055, 0.216, 0.7782], ["O", 0.5515, 0.1721, 0.6824], ["O", 0.0066, 0.7719, 0.7832], ["Si", 0.6695, 0.5187, 0.9476], ["O", 0.953, 0.959, 0.9656], ["O", 0.8677, 0.6737, 0.639], ["Si", 0.4105, 0.3791, 0.8811], ["O", 0.3045, 0.821, 0.7583], ["O", 0.8416, 0.1648, 0.7681], ["O", 0.2684, 0.5024, 0.8173], ["O", 0.8338, 0.8909, 0.8447], ["Si", 0.3399, 0.4839, 0.6499], ["Si", 0.1603, 0.9186, 0.8548], ["O", 0.3105, 0.5599, 0.7587], ["N", 0.3353, 0.7211, 0.9607], ["O", 0.1073, 0.196, 0.6987], ["O", 0.9539, 0.8562, 0.6721], ["O", 0.2267, 0.3401, 0.9631], ["O", 0.5299, 0.0811, 0.9648], ["O", 0.7663, 0.2217, 0.6539], ["O", 0.317, 0.6161, 0.6419], ["N", 0.3133, 0.3294, 0.7388], ["Si", 0.2964, 0.7845, 0.8908], ["O", 0.0051, 0.3439, 0.6822], ["O", 0.85, 0.1594, 0.9595], ["O", 0.5453, 0.5324, 0.9614], ["O", 0.8223, 0.9705, 0.9161], ["Si", 0.0072, 0.2809, 0.77], ["O", 0.3499, 0.1728, 0.9622], ["O", 0.3172, 0.4498, 0.6855], ["La", 0.0226, 0.8139, 0.736], ["O", 0.2166, 0.0344, 0.8301], ["Si", 0.0142, 0.6943, 0.8108], ["Si", 0.9351, 0.3054, 0.6501], ["O", 0.4907, 0.5168, 0.6378], ["O", 0.8337, 0.4757, 0.8763], ["O", 0.6405, 0.8371, 0.8773], ["Si", 0.4936, 0.1907, 0.9505], ["O", 0.4831, 0.2071, 0.8222], ["O", 0.4317, 0.7546, 0.798], ["O", 0.6385, 0.3513, 0.6372], ["O", 0.3907, 0.3619, 0.9158], ["N", 0.1562, 0.6867, 0.912], ["N", 0.4368, 0.8969, 0.9124], ["O", 0.5283, 0.5926, 0.7274], ["O", 0.8075, 0.7789, 0.7315], ["O", 0.2558, 0.2691, 0.8678], ["O", 0.3145, 0.1593, 0.7812], ["O", 0.0471, 0.5328, 0.9592], ["O", 0.8807, 0.5379, 0.8169], ["Si", 0.6874, 0.6376, 0.7186], ["O", 0.4943, 0.1707, 0.9167], ["Si", 0.3131, 0.8008, 0.7929], ["Si", 0.377, 0.5908, 0.7923], ["O", 0.137, 0.1578, 0.9185], ["Si", 0.8724, 0.4379, 0.8433], ["Si", 0.6799, 0.2955, 0.6649], ["O", 0.6911, 0.532, 0.9133], ["Si", 0.4257, 0.9177, 0.7341], ["N", 0.546, 0.3521, 0.8703], ["La", 0.016, 0.8846, 0.9313], ["Si", 0.0199, 0.7622, 0.659], ["Si", 0.8046, 0.4394, 0.7211], ["Si", 0.1202, 0.1406, 0.8835], ["O", 0.0663, 0.6957, 0.6829], ["O", 0.4887, 0.6866, 0.9194], ["O", 0.3984, 0.0497, 0.7281], ["O", 0.9449, 0.1879, 0.6308], ["Si", 0.1207, 0.5036, 0.8187], ["O", 0.6356, 0.3539, 0.9586], ["O", 0.2165, 0.342, 0.6362], ["O", 0.8311, 0.1191, 0.7136], ["O", 0.4276, 0.9512, 0.635], ["O", 0.1496, 0.8439, 0.6353], ["O", 0.8203, 0.6384, 0.9601], ["Si", 0.7566, 0.0393, 0.9369], ["La", 0.1832, 0.5973, 0.7071], ["Si", 0.1743, 0.6872, 0.9481], ["O", 0.7374, 0.2812, 0.7347], ["O", 0.7069, 0.507, 0.7292], ["Si", 0.3091, 0.9825, 0.6459], ["O", 0.7295, 0.6137, 0.8556], ["N", 0.0267, 0.4481, 0.849], ["Si", 0.8174, 0.9315, 0.8802], ["O", 0.4701, 0.5434, 0.8733], ["O", 0.9648, 0.5446, 0.7296], ["O", 0.4777, 0.5265, 0.7837], ["O", 0.0308, 0.4025, 0.7915], ["O", 0.7002, 0.1141, 0.914], ["Si", 0.3439, 0.0885, 0.8078], ["Si", 0.7925, 0.7559, 0.659], ["Si", 0.2387, 0.322, 0.9301], ["O", 0.5909, 0.9992, 0.7437], ["O", 0.7294, 0.2914, 0.8389], ["O", 0.8735, 0.8149, 0.889], ["Si", 0.211, 0.1802, 0.76]]}, "structure_after_r2scan": {"lattice_angstrom": [[9.567, 5.524, 0.0], [-9.567, 5.524, 0.0], [0.0, 0.0, 46.868]], "sites_fractional": [["Ga", 0.998, 0.4913, 0.5976], ["Ga", 0.1643, 0.8302, 0.5944], ["Ga", 0.9969, 0.9996, 0.5925], ["Ga", 0.1624, 0.3295, 0.5989], ["Ga", 0.3307, 0.6587, 0.6024], ["Ga", 0.3318, 0.164, 0.5965], ["Ga", 0.4934, 0.4935, 0.5999], ["Ga", 0.6692, 0.8248, 0.6003], ["Ga", 0.4941, 0.9923, 0.5991], ["Ga", 0.6615, 0.3308, 0.5996], ["Ga", 0.8309, 0.6583, 0.5978], ["Ga", 0.8389, 0.1641, 0.598], ["N", 0.1663, 0.6631, 0.586], ["N", 0.3309, 0.9953, 0.5825], ["N", 0.1637, 0.1637, 0.5841], ["N", 0.331, 0.4981, 0.5843], ["N", 0.5011, 0.8263, 0.5876], ["N", 0.4966, 0.3308, 0.5843], ["N", 0.6652, 0.6585, 0.5856], ["N", 0.8276, 0.9929, 0.5841], ["N", 0.6656, 0.1622, 0.5871], ["N", 0.832, 0.4952, 0.5848], ["N", 0.9948, 0.8296, 0.5843], ["N", 0.001, 0.3307, 0.5825], ["Ga", 0.1677, 0.6648, 0.5437], ["Ga", 0.3341, 0.0002, 0.5421], ["Ga", 0.1677, 0.1685, 0.5425], ["Ga", 0.3333, 0.5003, 0.5438], ["Ga", 0.4996, 0.8313, 0.5448], ["Ga", 0.5001, 0.3343, 0.5433], ["Ga", 0.6655, 0.665, 0.5438], ["Ga", 0.8309, 0.9992, 0.5425], ["Ga", 0.6663, 0.1663, 0.5443], ["Ga", 0.833, 0.4988, 0.5433], ["Ga", 0.9988, 0.832, 0.5421], ["Ga", 0.001, 0.3334, 0.5424], ["N", 0.0, 0.5, 0.5296], ["N", 0.1667, 0.8333, 0.5296], ["N", 0.0, 0.0, 0.5296], ["N", 0.1667, 0.3333, 0.5296], ["N", 0.3333, 0.6667, 0.5296], ["N", 0.3333, 0.1667, 0.5296], ["N", 0.5, 0.5, 0.5296], ["N", 0.6667, 0.8333, 0.5296], ["N", 0.5, 0.0, 0.5296], ["N", 0.6667, 0.3333, 0.5296], ["N", 0.8333, 0.6667, 0.5296], ["N", 0.8333, 0.1667, 0.5296], ["Ga", 0.0, 0.5, 0.4878], ["Ga", 0.1667, 0.8333, 0.4878], ["Ga", 0.0, 0.0, 0.4878], ["Ga", 0.1667, 0.3333, 0.4878], ["Ga", 0.3333, 0.6667, 0.4878], ["Ga", 0.3333, 0.1667, 0.4878], ["Ga", 0.5, 0.5, 0.4878], ["Ga", 0.6667, 0.8333, 0.4878], ["Ga", 0.5, 0.0, 0.4878], ["Ga", 0.6667, 0.3333, 0.4878], ["Ga", 0.8333, 0.6667, 0.4878], ["Ga", 0.8333, 0.1667, 0.4878], ["N", 0.1667, 0.6667, 0.4742], ["N", 0.3333, 1.0, 0.4742], ["N", 0.1667, 0.1667, 0.4742], ["N", 0.3333, 0.5, 0.4742], ["N", 0.5, 0.8333, 0.4742], ["N", 0.5, 0.3333, 0.4742], ["N", 0.6667, 0.6667, 0.4742], ["N", 0.8333, 1.0, 0.4742], ["N", 0.6667, 0.1667, 0.4742], ["N", 0.8333, 0.5, 0.4742], ["N", 0.0, 0.8333, 0.4742], ["N", 1.0, 0.3333, 0.4742], ["Ga", 0.1667, 0.6667, 0.4324], ["Ga", 0.3333, 1.0, 0.4324], ["Ga", 0.1667, 0.1667, 0.4324], ["Ga", 0.3333, 0.5, 0.4324], ["Ga", 0.5, 0.8333, 0.4324], ["Ga", 0.5, 0.3333, 0.4324], ["Ga", 0.6667, 0.6667, 0.4324], ["Ga", 0.8333, 1.0, 0.4324], ["Ga", 0.6667, 0.1667, 0.4324], ["Ga", 0.8333, 0.5, 0.4324], ["Ga", 0.0, 0.8333, 0.4324], ["Ga", 1.0, 0.3333, 0.4324], ["N", 0.0, 0.5, 0.4188], ["N", 0.1667, 0.8333, 0.4188], ["N", 0.0, 0.0, 0.4188], ["N", 0.1667, 0.3333, 0.4188], ["N", 0.3333, 0.6667, 0.4188], ["N", 0.3333, 0.1667, 0.4188], ["N", 0.5, 0.5, 0.4188], ["N", 0.6667, 0.8333, 0.4188], ["N", 0.5, 0.0, 0.4188], ["N", 0.6667, 0.3333, 0.4188], ["N", 0.8333, 0.6667, 0.4188], ["N", 0.8333, 0.1667, 0.4188], ["Ga", 0.0, 0.5, 0.377], ["Ga", 0.1667, 0.8333, 0.377], ["Ga", 0.0, 0.0, 0.377], ["Ga", 0.1667, 0.3333, 0.377], ["Ga", 0.3333, 0.6667, 0.377], ["Ga", 0.3333, 0.1667, 0.377], ["Ga", 0.5, 0.5, 0.377], ["Ga", 0.6667, 0.8333, 0.377], ["Ga", 0.5, 0.0, 0.377], ["Ga", 0.6667, 0.3333, 0.377], ["Ga", 0.8333, 0.6667, 0.377], ["Ga", 0.8333, 0.1667, 0.377], ["N", 0.1667, 0.6667, 0.3633], ["N", 0.3333, 1.0, 0.3633], ["N", 0.1667, 0.1667, 0.3633], ["N", 0.3333, 0.5, 0.3633], ["N", 0.5, 0.8333, 0.3633], ["N", 0.5, 0.3333, 0.3633], ["N", 0.6667, 0.6667, 0.3633], ["N", 0.8333, 1.0, 0.3633], ["N", 0.6667, 0.1667, 0.3633], ["N", 0.8333, 0.5, 0.3633], ["N", 0.0, 0.8333, 0.3633], ["N", 1.0, 0.3333, 0.3633], ["H", 0.3333, 1.0, 0.3416], ["H", 0.1667, 0.1667, 0.3416], ["H", 0.3333, 0.5, 0.3416], ["H", 0.5, 0.8333, 0.3416], ["H", 0.6667, 0.6667, 0.3416], ["H", 0.6667, 0.1667, 0.3416], ["H", 0.8333, 0.5, 0.3416], ["H", 0.0, 0.8333, 0.3416], ["H", 1.0, 0.3333, 0.3416], ["Ga", 0.0051, 0.5057, 0.9988], ["Ga", 0.1656, 0.8354, 0.002], ["Ga", 0.9949, 0.0, 0.0019], ["Ga", 0.1714, 0.3378, 0.9999], ["Ga", 0.3341, 0.6755, 0.9994], ["Ga", 0.3295, 0.1696, 0.0015], ["Ga", 0.5, 0.5063, 0.9999], ["Ga", 0.6693, 0.8433, 0.0022], ["Ga", 0.502, 0.0107, 0.001], ["Ga", 0.666, 0.3389, 0.0014], ["Ga", 0.8357, 0.6732, 0.9993], ["Ga", 0.8361, 0.1712, 0.999], ["N", 0.1669, 0.6692, 0.0149], ["N", 0.3318, 0.0026, 0.0145], ["N", 0.1631, 0.1674, 0.0143], ["N", 0.3364, 0.509, 0.0135], ["N", 0.5027, 0.8424, 0.0136], ["N", 0.4996, 0.3388, 0.0143], ["N", 0.6698, 0.6757, 0.0134], ["N", 0.8311, 0.007, 0.0151], ["N", 0.6736, 0.1766, 0.0142], ["N", 0.8357, 0.5037, 0.0126], ["N", 0.999, 0.8336, 0.015], ["N", 0.0032, 0.3378, 0.0122], ["Ga", 0.1666, 0.6666, 0.0556], ["Ga", 0.3328, 0.9999, 0.0557], ["Ga", 0.1661, 0.1667, 0.0556], ["Ga", 0.3339, 0.5015, 0.055], ["Ga", 0.4998, 0.8342, 0.0554], ["Ga", 0.5, 0.3341, 0.0557], ["Ga", 0.6675, 0.6679, 0.0553], ["Ga", 0.8329, 0.0011, 0.0561], ["Ga", 0.6684, 0.1682, 0.0555], ["Ga", 0.8344, 0.5006, 0.0548], ["Ga", 0.9997, 0.8328, 0.0558], ["Ga", 0.0004, 0.334, 0.0545], ["N", 0.0, 0.5, 0.0691], ["N", 0.1667, 0.8333, 0.0691], ["N", 0.0, 0.0, 0.0691], ["N", 0.1667, 0.3333, 0.0691], ["N", 0.3333, 0.6667, 0.0691], ["N", 0.3333, 0.1667, 0.0691], ["N", 0.5, 0.5, 0.0691], ["N", 0.6667, 0.8333, 0.0691], ["N", 0.5, 0.0, 0.0691], ["N", 0.6667, 0.3333, 0.0691], ["N", 0.8333, 0.6667, 0.0691], ["N", 0.8333, 0.1667, 0.0691], ["Ga", 0.0, 0.5, 0.1108], ["Ga", 0.1667, 0.8333, 0.1108], ["Ga", 0.0, 0.0, 0.1108], ["Ga", 0.1667, 0.3333, 0.1108], ["Ga", 0.3333, 0.6667, 0.1108], ["Ga", 0.3333, 0.1667, 0.1108], ["Ga", 0.5, 0.5, 0.1108], ["Ga", 0.6667, 0.8333, 0.1108], ["Ga", 0.5, 0.0, 0.1108], ["Ga", 0.6667, 0.3333, 0.1108], ["Ga", 0.8333, 0.6667, 0.1108], ["Ga", 0.8333, 0.1667, 0.1108], ["N", 0.1667, 0.6667, 0.1245], ["N", 0.3333, 1.0, 0.1245], ["N", 0.1667, 0.1667, 0.1245], ["N", 0.3333, 0.5, 0.1245], ["N", 0.5, 0.8333, 0.1245], ["N", 0.5, 0.3333, 0.1245], ["N", 0.6667, 0.6667, 0.1245], ["N", 0.8333, 1.0, 0.1245], ["N", 0.6667, 0.1667, 0.1245], ["N", 0.8333, 0.5, 0.1245], ["N", 0.0, 0.8333, 0.1245], ["N", 1.0, 0.3333, 0.1245], ["Ga", 0.1667, 0.6667, 0.1662], ["Ga", 0.3333, 1.0, 0.1662], ["Ga", 0.1667, 0.1667, 0.1662], ["Ga", 0.3333, 0.5, 0.1662], ["Ga", 0.5, 0.8333, 0.1662], ["Ga", 0.5, 0.3333, 0.1662], ["Ga", 0.6667, 0.6667, 0.1662], ["Ga", 0.8333, 1.0, 0.1662], ["Ga", 0.6667, 0.1667, 0.1662], ["Ga", 0.8333, 0.5, 0.1662], ["Ga", 0.0, 0.8333, 0.1662], ["Ga", 1.0, 0.3333, 0.1662], ["N", 0.0, 0.5, 0.1799], ["N", 0.1667, 0.8333, 0.1799], ["N", 0.0, 0.0, 0.1799], ["N", 0.1667, 0.3333, 0.1799], ["N", 0.3333, 0.6667, 0.1799], ["N", 0.3333, 0.1667, 0.1799], ["N", 0.5, 0.5, 0.1799], ["N", 0.6667, 0.8333, 0.1799], ["N", 0.5, 0.0, 0.1799], ["N", 0.6667, 0.3333, 0.1799], ["N", 0.8333, 0.6667, 0.1799], ["N", 0.8333, 0.1667, 0.1799], ["Ga", 0.0, 0.5, 0.2217], ["Ga", 0.1667, 0.8333, 0.2217], ["Ga", 0.0, 0.0, 0.2217], ["Ga", 0.1667, 0.3333, 0.2217], ["Ga", 0.3333, 0.6667, 0.2217], ["Ga", 0.3333, 0.1667, 0.2217], ["Ga", 0.5, 0.5, 0.2217], ["Ga", 0.6667, 0.8333, 0.2217], ["Ga", 0.5, 0.0, 0.2217], ["Ga", 0.6667, 0.3333, 0.2217], ["Ga", 0.8333, 0.6667, 0.2217], ["Ga", 0.8333, 0.1667, 0.2217], ["N", 0.1667, 0.6667, 0.2353], ["N", 0.3333, 1.0, 0.2353], ["N", 0.1667, 0.1667, 0.2353], ["N", 0.3333, 0.5, 0.2353], ["N", 0.5, 0.8333, 0.2353], ["N", 0.5, 0.3333, 0.2353], ["N", 0.6667, 0.6667, 0.2353], ["N", 0.8333, 1.0, 0.2353], ["N", 0.6667, 0.1667, 0.2353], ["N", 0.8333, 0.5, 0.2353], ["N", 0.0, 0.8333, 0.2353], ["N", 1.0, 0.3333, 0.2353], ["H", 0.3333, 1.0, 0.2571], ["H", 0.1667, 0.1667, 0.2571], ["H", 0.3333, 0.5, 0.2571], ["H", 0.5, 0.8333, 0.2571], ["H", 0.6667, 0.6667, 0.2571], ["H", 0.6667, 0.1667, 0.2571], ["H", 0.8333, 0.5, 0.2571], ["H", 0.0, 0.8333, 0.2571], ["H", 1.0, 0.3333, 0.2571], ["Si", 0.4856, 0.6925, 0.8852], ["O", 0.3731, 0.8124, 0.7074], ["La", 0.0045, 0.438, 0.902], ["N", 0.0016, 0.7829, 0.8423], ["O", 0.7758, 0.4245, 0.6862], ["Si", 0.9782, 0.2387, 0.7083], ["O", 0.1328, 0.0537, 0.7421], ["Si", 0.5667, 0.2356, 0.8511], ["N", 0.1485, 0.6811, 0.8072], ["O", 0.6168, 0.9028, 0.9546], ["O", 0.1261, 0.9963, 0.8827], ["Si", 0.2629, 0.3063, 0.7037], ["O", 0.0326, 0.3414, 0.7365], ["O", 0.1361, 0.8081, 0.9627], ["O", 0.3502, 0.9659, 0.7996], ["Si", 0.8512, 0.7719, 0.8538], ["O", 0.5302, 0.0952, 0.8691], ["O", 0.9827, 0.4553, 0.6355], ["O", 0.6831, 0.6529, 0.6823], ["O", 0.256, 0.8689, 0.8665], ["O", 0.1736, 0.4063, 0.9125], ["O", 0.277, 0.9821, 0.6797], ["Si", 0.3921, 0.1206, 0.697], ["O", 0.3486, 0.6977, 0.8737], ["Si", 0.4628, 0.8023, 0.938], ["O", 0.9551, 0.0989, 0.8754], ["O", 0.352, 0.2395, 0.6922], ["O", 0.3102, 0.1228, 0.6339], ["Si", 0.6883, 0.5022, 0.8795], ["O", 0.7341, 0.8291, 0.637], ["Si", 0.4068, 0.5041, 0.75], ["Si", 0.7295, 0.1399, 0.7405], ["Si", 0.534, 0.0659, 0.9028], ["O", 0.0891, 0.2174, 0.7779], ["O", 0.5404, 0.1803, 0.6816], ["O", 0.9893, 0.777, 0.7832], ["Si", 0.6628, 0.519, 0.9474], ["O", 0.9328, 0.9443, 0.9665], ["O", 0.8641, 0.6753, 0.6389], ["Si", 0.4021, 0.3774, 0.8818], ["O", 0.2865, 0.8194, 0.7558], ["O", 0.8263, 0.1674, 0.7687], ["O", 0.2611, 0.5139, 0.8162], ["O", 0.8205, 0.8937, 0.8448], ["Si", 0.3307, 0.4841, 0.6502], ["Si", 0.1513, 0.9195, 0.8552], ["O", 0.3004, 0.5681, 0.7576], ["N", 0.3282, 0.724, 0.9612], ["O", 0.0952, 0.1984, 0.7001], ["O", 0.9477, 0.8574, 0.672], ["O", 0.2219, 0.3408, 0.9635], ["O", 0.5258, 0.084, 0.9652], ["O", 0.7557, 0.2236, 0.654], ["O", 0.3131, 0.6181, 0.6412], ["N", 0.3036, 0.3374, 0.7393], ["Si", 0.2876, 0.7847, 0.8909], ["O", 0.9924, 0.3443, 0.6826], ["O", 0.8429, 0.1568, 0.96], ["O", 0.5403, 0.5332, 0.9619], ["O", 0.8139, 0.9708, 0.9164], ["Si", 0.992, 0.2835, 0.7703], ["O", 0.3455, 0.1743, 0.9627], ["O", 0.3041, 0.452, 0.6856], ["La", 0.0135, 0.8216, 0.7364], ["O", 0.2169, 0.043, 0.8322], ["Si", 0.0008, 0.6989, 0.8103], ["Si", 0.9247, 0.3046, 0.6504], ["O", 0.4805, 0.5121, 0.6383], ["O", 0.8289, 0.4876, 0.8762], ["O", 0.6298, 0.8372, 0.8781], ["Si", 0.4883, 0.1919, 0.9506], ["O", 0.4835, 0.208, 0.8219], ["O", 0.4195, 0.7663, 0.7963], ["O", 0.6363, 0.3595, 0.6366], ["O", 0.3825, 0.3607, 0.9165], ["N", 0.1481, 0.6883, 0.9124], ["N", 0.4278, 0.8973, 0.9127], ["O", 0.5181, 0.5999, 0.7264], ["O", 0.797, 0.7767, 0.7304], ["O", 0.2466, 0.2666, 0.8689], ["O", 0.3076, 0.1836, 0.7843], ["O", 0.0416, 0.5332, 0.9596], ["O", 0.8682, 0.5415, 0.8167], ["Si", 0.6753, 0.6367, 0.7176], ["O", 0.4863, 0.1705, 0.9169], ["Si", 0.2972, 0.8071, 0.7909], ["Si", 0.3685, 0.6031, 0.7912], ["O", 0.1277, 0.156, 0.9196], ["Si", 0.8656, 0.446, 0.8434], ["Si", 0.673, 0.3018, 0.6647], ["O", 0.6822, 0.5368, 0.9131], ["Si", 0.4145, 0.9217, 0.7328], ["N", 0.5388, 0.3526, 0.8707], ["La", 0.9993, 0.8752, 0.9313], ["Si", 0.0152, 0.7645, 0.659], ["Si", 0.7912, 0.4416, 0.721], ["Si", 0.1112, 0.1378, 0.8846], ["O", 0.0621, 0.6993, 0.6829], ["O", 0.4793, 0.6859, 0.92], ["O", 0.3919, 0.0571, 0.7278], ["O", 0.9344, 0.1856, 0.6318], ["Si", 0.1121, 0.5121, 0.8179], ["O", 0.631, 0.3551, 0.9585], ["O", 0.2056, 0.343, 0.6363], ["O", 0.8191, 0.1189, 0.7143], ["O", 0.4222, 0.9531, 0.6353], ["O", 0.1449, 0.8477, 0.6354], ["O", 0.8147, 0.6354, 0.96], ["Si", 0.7484, 0.0395, 0.9371], ["La", 0.1734, 0.6011, 0.7094], ["Si", 0.1666, 0.6876, 0.9483], ["O", 0.7256, 0.283, 0.7342], ["O", 0.6852, 0.5007, 0.7282], ["Si", 0.3048, 0.9859, 0.6462], ["O", 0.7167, 0.6163, 0.8548], ["N", 0.0213, 0.4594, 0.8487], ["Si", 0.8069, 0.932, 0.8803], ["O", 0.4611, 0.5419, 0.8742], ["O", 0.9498, 0.55, 0.7302], ["O", 0.4716, 0.5418, 0.7828], ["O", 0.0191, 0.4071, 0.7915], ["O", 0.6918, 0.115, 0.9144], ["Si", 0.3369, 0.0996, 0.8083], ["Si", 0.7868, 0.7565, 0.6588], ["Si", 0.2302, 0.3211, 0.9305], ["O", 0.5777, 0.0, 0.7437], ["O", 0.7268, 0.2947, 0.841], ["O", 0.8617, 0.8143, 0.8886], ["Si", 0.2033, 0.1903, 0.761]]}, "definitions": "The barrier for holes is the channel's valence edge less the insulator's, and that for electrons is the insulator's conduction edge less the channel's. By our own rule, the glass's valence edge passes over one filled level for every 20 anions, which in oxides usually puts it 0.2 to 0.7 eV under the highest, and with nitrogen can put it further. Its conduction edge passes over up to as many empty levels that are spread over fewer than ten atoms.", "run_times": ["r²SCAN and HSE06 on the channel's crystal (4 atoms): 11 s on 16 vCPUs (Intel Xeon).", "melt, quench and vibrations of the glass with PET-MAD, 6 runs (114 atoms): 1,972 to 2,677 s each on 4 vCPUs (AMD EPYC).", "r²SCAN relaxation of the glass in the DFT code, 6 runs (114 atoms): 191 to 504 s each on 16 vCPUs (Intel Xeon).", "levels of the glass in the DFT code, once with HSE06 and twice with dielectric-dependent PBE0, 6 runs (114 atoms): 348 to 663 s each on 16 vCPUs (Intel Xeon).", "melt and quench of the insulator on the channel with PET-MAD, 10 runs (297 atoms): 982 to 4,004 s each on 16 vCPUs (AMD EPYC).", "r²SCAN relaxation of the stack in the DFT code, 10 runs (387 atoms): 355 to 2,331 s each on 16 vCPUs (Intel Xeon)."]}